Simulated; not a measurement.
{"formula": "Ca6Ga2O", "space_group": "P2_1/c", "property": "electric field gradients and quadrupole couplings", "method": {"name": "r²SCAN", "program": "dft", "known_error": "In our tests on 74 crystals, none a known magnet or with a U, 83 quadrupole couplings lay typically 10% from the measured ones, but small ones can be far off, and in four salts with nearly degenerate d orbitals Fe's Mössbauer splittings were mostly 1.6 to 3 times too large."}, "notes": ["The gradients are for atoms at rest. Vzz is the tensor's principal value of largest size. A coupling is the size of eQVzz/h, for the isotope's tabulated quadrupole moment Q (Stone, IAEA, INDC(NDS)-0833, 2021). A site's number counts its element's sites in the structure's order.", "The gradients are those of the magnetic state, whose order, uneven filling of the orbitals or slight distortion can give a site a gradient or an asymmetry that the structure's symmetry forbids. Where it makes a site's atoms differ, the largest is given. An NQR line leaves out the hyperfine field of that order, which would split it.", "The remaining notes are on the crystal's structure and ground state.", "r²SCAN can give a metal moments that are too large, or that the real one lacks, and can choose the wrong order."], "caution": "Some of these results are doubtful; see the notes after them.", "values": {"sites": {"Ca1": {"Vzz_1e21_V_per_m2": 1.44, "asymmetry": 0.79, "isotope": "43Ca", "quadrupole_coupling_size_MHz": 1.42, "highest_NQR_line_MHz": 0.284}, "Ca2": {"Vzz_1e21_V_per_m2": 1.84, "asymmetry": 0.42, "isotope": "43Ca", "quadrupole_coupling_size_MHz": 1.82, "highest_NQR_line_MHz": 0.382}, "Ca3": {"Vzz_1e21_V_per_m2": 1.09, "asymmetry": 0.25, "isotope": "43Ca", "quadrupole_coupling_size_MHz": 1.08, "highest_NQR_line_MHz": 0.23}, "Ga": {"Vzz_1e21_V_per_m2": -2.39, "asymmetry": 0.86, "Vzz_axis": "at 48° to its shortest bond (to Ca)", "isotope": "69Ga", "quadrupole_coupling_size_MHz": 9.87, "highest_NQR_line_MHz": 5.51}, "O": {"Vzz_1e21_V_per_m2": -0.48, "asymmetry": 0.67, "isotope": "17O", "quadrupole_coupling_size_MHz": 0.297, "highest_NQR_line_MHz": 0.083}}}, "structure": {"cell": {"a": 6.897, "b": 7.067, "c": 11.92, "beta": 125.09}, "sites": [["Ca", "4e", 0.1593, 0.0142, 0.2397], ["Ca", "4e", 0.2368, 0.7207, 0.0415], ["Ca", "4e", 0.3228, 0.1986, 0.0422], ["Ga", "4e", 0.2643, 0.0495, 0.7499], ["O", "2a", 0, 0, 0]], "relaxed_in": "r²SCAN", "starting_structure": "a calculated one from the Alexandria database"}, "ground_state": {"method": "r²SCAN", "program": "dft", "energy_above_hull_meV_per_atom": 63, "magnetic_order": "ferromagnetic", "kind_of_order_is_decided_in_this_method": false}, "notes_on_the_results": {"notes": ["At Ga, a coarser mesh of k-points changes the gradient by 7%.", "By Löwdin's projections, Ga's p orbital along the axis of Vzz holds 1.01 electrons, and the two across it 0.98 each on average. These counts move charge from anions to cations, so they compare only between sites with like neighbours, and to about 0.03 electron. In our tests an imbalance of under 0.2 electron followed the gradient poorly.", "At Ca1, Ca2, Ca3 and O, a coarser mesh of k-points may change the gradient by up to a quarter, or by 0.04 × 10²¹ V/m² where it is small.", "Where the asymmetry is near 1, Vzz's sign and axis say little.", "The remaining notes are on the crystal's structure and ground state.", "The magnetic order is undecided, since a rougher run with opposed spins, which are slight within the atomic spheres, ended near or below parallel spins and wasn't followed up."]}, "run_times": {"this_property": ["r²SCAN single point with electric field gradients, 2 runs (18 atoms, spin-polarised): 80 s (200 k-points) and 2.9 min (420 k-points) on 16 vCPUs (AMD EPYC).", "r²SCAN single point (18 atoms, 200 k-points, spin-polarised): 99 s on 16 vCPUs (AMD EPYC).", "Together these used 94 vCPU-minutes."]}}